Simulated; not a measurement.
{"formula": "Co2Ge3S3", "space_group": "R-3", "property": "point defect", "of": {"defect": "As on S's site", "site": ["S", "18f", 0.0538, 0.4529, 0.1002]}, "method": {"name": "r²SCAN supercell at one k-point, searched from several starting structures in PBEsol, corrected for its size, and set against HSE06's band edges", "program": "VASP 6.6.1, with our DFT code for the band edges and the permittivity, and pydefect 0.10.1 for the correction", "known_error": "Twenty-four acceptors' levels were 0.26 eV from measured ones on average, and mostly too deep; formation energies were 0.5 eV off for Schottky and Frenkel pairs, nearly all in halides, and a like calculation of neutral oxygen vacancies was 0.8 eV off."}, "notes": ["This method can miss carriers that trap themselves on low-spin Co in its oxides, so it may miss one on Co here, and a shallow level may in truth be deep.", "Only the nearest neighbours are listed, so longer bonds may be left out. HSE06 may make the gap of a non-magnetic compound of Co far too wide, as it does pyrite's by over 1 eV, so levels may lie nearer one edge or both than is given. The edges' error also passes into the formation energies of charged states, and of those with a shallow or localised carrier."], "structure": {"cell": {"a": 11.304, "c": 13.877}, "sites": [["Co", "6c", 0, 0, 0.2447], ["Co", "18f", 0.0004, 0.4981, 0.7563], ["Ge", "18f", 0.0109, 0.8376, 0.3396], ["Ge", "18f", 0.0602, 0.4557, 0.6057], ["S", "18f", 0.0189, 0.8381, 0.8345], ["S", "18f", 0.0538, 0.4529, 0.1002]], "relaxed_in": "r²SCAN", "starting_structure": "a calculated one from the Materials Project"}, "values": {"host_band_gap_eV": 1.19, "stable_charges": [0, -1], "transition_levels": [{"charges": "0/-1", "above_valence_band_eV": 0.01, "below_conduction_band_eV": 1.18, "kind": "shallow acceptor"}], "formation_energy_with_fermi_level_at_valence_band_top_eV": {"0": 0.49, "-1": 0.5}, "formation_energy_with_fermi_level_in_mid_gap_eV": -0.1, "growth_for_these_energies": {"favours_the_defect": "most", "chemical_potentials_from_elements_at_0_K_eV": {"As": -0.31, "S": -0.97}, "in_equilibrium_with": ["elemental Ge", "solid CoAs₂ from the Materials Project", "solid CoGe (structure by analogy)"]}}, "ground_state": {"method": "r²SCAN", "program": "our DFT code", "energy_above_hull_meV_per_atom": 0, "magnetic_order": "none"}, "notes_on_the_results": {"notes": ["Charges from +1 to −1 were calculated, in a supercell of 64 atoms whose images lie 11.3 Å apart. There, at one mean-value k-point, away from Γ, VASP relaxed nine defect structures with PBEsol, and then, with r²SCAN, the best at each charge that the defect held. A relaxation stops, often at its first step in the second functional, once it is predicted to gain under 4 meV more in the first or 8 meV in the second, and that gain is counted. One that runs out of steps may have up to 50 meV left. The size correction (after Kumagai and Oba) uses a static permittivity of 22. Of two sites it is on the one that is lowest at a charge of −1, by 0.00 eV in PBEsol. Its other charges were started only there, and on another site its levels may differ.", "Aligned by the mean electrostatic potential, HSE06's valence-band top lies 0.14 eV below r²SCAN's, and its conduction-band bottom 0.33 eV above r²SCAN's, whose gap is 0.72 eV with the supercell's settings. Unless it is said below, a deep level stays put while those edges move, so its depth changes by that edge's shift.", "The level (0/−1) is shallow: no deeper state of its hole was found by a search that began in PBEsol, and a hydrogen-like model with a calculated band mass of 0.29 free-electron masses binds it by under 0.01 eV.", "At a charge of −1, it has 2 Co at 2.32 Å and 2 Ge at 2.42 to 2.54 Å, where S had 2 Co at 2.23 to 2.26 Å and 2 Ge at 2.38 to 2.56 Å.", "With the Fermi level less than 0.69 eV below the conduction-band bottom its energy is below zero, so it would form until it had pushed the Fermi level back.", "The remaining notes are on the crystal's structure and ground state.", "At its size, the gap in r²SCAN is typically 20 to 40% too narrow, by our tests, and can be under half the real one."]}, "run_times": {"this_property": ["Our DFT code, r²SCAN single point (32 atoms, 3×3×3 k-mesh): 19 s on 4 vCPUs (Intel Xeon 6975P-C).", "Our DFT code, HSE06 single point with band energies (32 atoms, 32 k-points, bands at 1 k-point): 2.2 min on 32 vCPUs (AMD EPYC).", "Our DFT code, HSE06 single point (32 atoms, 32 k-points): 4.6 min on 16 vCPUs (AMD EPYC).", "Our DFT code, r²SCAN single point with band energies (32 atoms, 54 k-points, bands at 4 k-points): 10 s on 16 vCPUs (AMD EPYC).", "Our DFT code, r²SCAN DFPT Γ-point phonons, permittivity and Born charges with their ground state (32 atoms, 54 k-points, further k-points of its own for the field's response): 10 s on one H100 GPU.", "pydefect, finite-size charge corrections, 8 runs: 2 s each on 4 vCPUs, summing to 16 s.", "Its runs, timed or not, include those on the perfect crystal, and any on an element, but not those behind its hull of competing phases."]}}